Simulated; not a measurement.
{"formula": "Sr2Ta2O7", "space_group": "Cmcm", "property": "vacancy", "of": {"defect": "Ta vacancy", "site": ["Ta", "4c", 0, 0.1597, 0.25], "charge": 0}, "method": {"name": "r²SCAN supercell, relaxed in a fixed cell", "program": "dft", "known_error": "In 25 pure metals the vacancy's energy was 0.3 eV from the measured one on average and up to 1.1 eV off, and five vacancies other than O's in compounds with a gap were 0.2 to 1.1 eV too low; no alloy or metallic compound was checked, and of magnetic compounds only two oxides, whose O vacancies were 0.3 and 0.9 eV too high."}, "notes": ["Those differ slightly, which adds to the error of any difference between the runs, and can by itself fail a check.", "It is in a supercell of 132 atoms that repeats every 11.4 Å.", "In the compound the chemical potential of Ta is at most its element's, and wherever it is lower, the vacancy costs less by as much.", "Only the neutral defect was calculated, though in a crystal with a gap a charged one may cost less.", "An element's sites are numbered in the order in which the structure lists them.", "The values leave out spin–orbit coupling.", "The remaining notes are on the crystal's structure and ground state.", "In a wide-gap oxide of Ti, V, Nb, Ta, Mo or W, the gap in r²SCAN is typically 0 to 15% below the measured edge of absorption, by our tests."], "caution": "Some of these results are doubtful; see the notes after them.", "structure": {"cell": {"a": 3.958, "b": 27.316, "c": 5.702}, "sites": [["Sr", "4c", 0, 0.2865, 0.25], ["Sr", "4c", 0, 0.5533, 0.25], ["Ta", "4c", 0, 0.1597, 0.25], ["Ta", "4c", 0, 0.945, 0.25], ["O", "4a", 0, 0, 0], ["O", "4c", 0, 0.453, 0.25], ["O", "4c", 0, 0.6493, 0.25], ["O", "8f", 0, 0.0992, 0.0079], ["O", "8f", 0, 0.2063, 0.0119]], "relaxed_in": "r²SCAN", "starting_structure": "a calculated one from the Materials Project"}, "values": {"formation_energy_with_its_atom_put_in_its_element_eV": 14.7, "the_same_with_no_atom_moved_eV": 20.33, "element_as": "bcc Ta (space group Im-3m)", "change_of_net_moment_muB": 1.0}, "ground_state": {"method": "r²SCAN", "program": "dft", "energy_above_hull_meV_per_atom": 0, "magnetic_order": "none"}, "notes_on_the_results": {"notes": ["Of the sites that DFT relaxed, the cheapest is Ta1.", "Relaxing moves the nearest atoms: 6 O by between 0.50 Å inwards and 0.12 Å outwards. That counts only the distance from the site, and the whole move is up to 1.55 Å. The distances that shorten by 0.4 Å or more, to under 3.6 Å, are 1 O–O from 2.72 to 1.30 Å, 1 O–O from 2.86 to 1.41 Å, 3 O–Sr from 3.35 to 2.83 Å, 2 O–Sr from 3.98 to 2.94 Å, 1 O–Sr from 4.65 to 3.25 Å, 2 O–Sr from 3.98 to 3.42 Å and 8 more, which may include new bonds. One further Sr atom moves by 1.0 Å.", "The crystal's gap in r²SCAN is 3.48 eV, and the vacancy leaves 1.0 empty states in it, about 1.4 eV above the valence band.", "Many real oxides, nitrides and halides trap a hole on one or two anions beside a cation's vacancy, and a functional without exact exchange tends to spread it. So such a vacancy's empty levels may lie much deeper in the gap, and nothing here shows that it is a shallow acceptor.", "A learned potential (PET-OMat) gave DFT its first guess. It also pushed the atoms around this vacancy to look for other minima, and the lowest that it reached in that way led DFT to the form that counts. Such a search can miss a still lower one. Six further starting structures for DFT, on one of the sites, had a new bond or two between the vacancy's anions. Those gave no clearly lower form. Also relaxed: Ta1 from its first guess, 0.89 eV higher (its largest move is Sr's 1.26 Å and its shortest new contact is O–O at 1.20 Å); Ta1 from a starting structure with bonded anions, 1.24 eV higher (its largest move is O's 1.92 Å, its shortest new contact is O–O at 1.33 Å and its highest filled level lies about 1.2 eV above the valence band); Ta1 from a starting structure with bonded anions, 1.54 eV higher (its largest move is O's 1.54 Å, its shortest new contact is O–O at 1.32 Å and its highest filled level lies about 1.6 eV above the valence band); Ta1 from a starting structure with bonded anions, 3.48 eV higher. A further site was relaxed only with that potential, which puts Ta2 higher, though it can misrank them."]}, "run_times": {"this_property": ["The learned potential PET-OMat, relaxations of a supercell with a vacancy (131 atoms, 2 defect positions): 4.2 min on 16 vCPUs (AMD EPYC).", "r²SCAN relaxation in a fixed cell, 3 runs (131 atoms, 6 k-points): from 9 s (14 steps) to 11 s (spin-polarised, 9 steps) on one H100 GPU, summing to 30 s.", "r²SCAN relaxation in a fixed cell, 16 runs (6 k-points): from 86 s (132 atoms, 8 steps) to 7.4 min (131 atoms, 23 steps) on 16 vCPUs, summing to 65 min.", "r²SCAN relaxation in a fixed cell (131 atoms, 6 k-points, 14 steps): 20 min on 4 vCPUs (Intel Xeon Platinum 8259CL).", "r²SCAN single point, 16 runs: from 84 s to 4.7 min (both of those: 131 atoms, 6 k-points, spin-polarised) on 16 vCPUs (AMD EPYC), summing to 39 min.", "r²SCAN single point, 5 runs: from 17 s (22 atoms, 90 k-points) to 6.4 min (131 atoms, 6 k-points, spin-polarised) on 4 vCPUs, summing to 18 min.", "r²SCAN single point, 2 runs (131 atoms, 6 k-points, spin-polarised): 6 to 7 s each on one H100 GPU.", "r²SCAN single point (131 atoms, 6 k-points, spin-polarised): 6.0 min on 16 vCPUs (AMD EPYC).", "r²SCAN single point (131 atoms, 6 k-points, spin-polarised): 37 s on one H100 GPU.", "Together these used 33 vCPU-hours and 80 s of an H100.", "Its runs, timed or not, include those on the perfect crystal, but not any shared ones behind its element's energy."]}}